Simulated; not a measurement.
{"formula": "Ca4Ru2O9", "space_group": "P2_1/c", "property": "band gap", "method": {"name": "HSE06, without phonons or spin–orbit coupling", "program": "dft", "known_error": "In our one test on a magnet of a 4d or 5d metal HSE06's gap was about 2 eV wider than the measured one, and in 44 magnetic insulators of 3d metals it missed by 0.7 eV on average."}, "notes": ["Excitations within a partly filled d shell can absorb light far below this gap.", "Coordinates of k are in the reciprocal axes of the conventional cell.", "The remaining notes are on the crystal's structure and ground state.", "r²SCAN can choose the wrong magnetic order, or give one to a crystal that really has none."], "caution": "The crystal's structure or ground state is in some doubt; see the notes after the results.", "values": {"band_gap_eV": 2.56, "gap_type": "indirect", "valence_top_at": "zone-boundary point k = (0, 0.5, 0.5)", "conduction_bottom_at": "Γ", "least_direct_gap_eV": 2.59, "least_direct_gap_at": "Γ"}, "structure": {"cell": {"a": 13.525, "b": 5.683, "c": 9.541, "beta": 90.92}, "sites": [["Ca", "2a", 0, 0, 0], ["Ca", "2b", 0.5, 0, 0], ["Ca", "4e", 0.0799, 0.0596, 0.332], ["Ca", "4e", 0.2553, 0.5631, 0.512], ["Ca", "4e", 0.4085, 0.059, 0.6641], ["Ru", "4e", 0.1689, 0.5033, 0.1734], ["Ru", "4e", 0.3299, 0.0064, 0.3395], ["O", "4e", 0.0588, 0.1767, 0.6091], ["O", "4e", 0.0938, 0.717, 0.6499], ["O", "4e", 0.1291, 0.0395, 0.8594], ["O", "4e", 0.2151, 0.535, 0.9709], ["O", "4e", 0.2503, 0.2043, 0.2009], ["O", "4e", 0.2847, 0.7062, 0.2363], ["O", "4e", 0.3679, 0.2175, 0.9349], ["O", "4e", 0.4049, 0.6815, 0.966], ["O", "4e", 0.4403, 0.0367, 0.2191]], "relaxed_in": "r²SCAN", "starting_structure": "a guess, made by putting other elements into another crystal's structure, and relaxing or resizing it with learned potentials"}, "ground_state": {"method": "r²SCAN", "program": "dft", "energy_above_hull_meV_per_atom": 0, "band_gap_eV": 1.29, "magnetic_order": "antiferromagnetic"}, "notes_on_the_results": {"notes": ["The remaining notes are on the crystal's structure and ground state.", "The ground state leaves out spin–orbit coupling, which is strong on Ru, and can change or remove the moments, and with them the order and any gap."]}, "run_times": {"this_property": ["HSE06 single point with band energies (60 atoms, 8 k-points, bands at 4 k-points, spin-polarised): 2.7 min on 32 vCPUs (AMD EPYC)."]}}